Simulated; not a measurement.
{"formula": "Sc3PdGa3Ge2", "space_group": "P-62m", "property": "Bader charges", "method": {"name": "r²SCAN, with Bader's analysis of the density", "program": "our DFT code", "known_error": "In our tests on over 100 crystals, our DFT code's and VASP's mean charges of an element differed by 0.01 e in the median, and by about 0.3 e at most, in perchlorates, where our DFT code's match a calculation with all the electrons."}, "notes": ["A Bader charge is not an oxidation state: in a salt it's usually smaller, and in an alloy it also counts how the atoms share the space.", "Our own script averages the atoms' charges, and gives any maximum of the density on a bond between two like atoms of a non-metal or metalloid to those atoms.", "Electrons between the atoms, as in an electride, count as an atom's unless the density has a maximum there."], "values": {"mean_charges_e": {"Sc": 1.51, "Pd": -1.27, "Ga": -0.1, "Ge": -1.48}, "mean_basin_volumes_Å3": {"Sc": 11.7, "Pd": 21.2, "Ga": 17.1, "Ge": 24.5}}, "structure": {"cell": {"a": 6.682, "c": 4.053}, "sites": [["Sc", "3f", 0.4174, 0, 0], ["Pd", "1a", 0, 0, 0], ["Ga", "3g", 0.7577, 0, 0.5], ["Ge", "2d", "1/3", "2/3", 0.5]], "relaxed_in": "r²SCAN", "starting_structure": "a calculated one from the Alexandria database"}, "ground_state": {"method": "r²SCAN", "program": "our DFT code", "energy_above_hull_meV_per_atom": 0, "magnetic_order": "none"}, "run_times": {"this_property": ["Our DFT code, r²SCAN single point with Bader charges (9 atoms, 768 k-points): 41 s on 4 vCPUs (AMD EPYC)."]}}